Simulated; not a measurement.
{"formula": "La2Zr2O7", "space_group": "C2/m", "property": "point defect", "of": {"defect": "Dy on La's site"}, "method": {"name": "HSE06 supercell at one k-point, with the atoms held where r²SCAN left them after a search in PBEsol, and corrected for its size, with the 4f electrons of Dy held in the core, as many as Dy³⁺ has", "program": "VASP 6.6.1, with our DFT code for the band gap and the permittivities, and pydefect 0.10.1 for the correction", "known_error": "This sort of defect wasn't checked systematically, but donors' levels deeper than 0.1 eV were 0.3 eV from measured ones on average, and anion vacancies' 0.5 eV; any level at which the 4f shell of Dy gains or loses an electron is missing, and so is any charge that needs one."}, "notes": ["Charges from +2 to −2 were calculated, in a supercell of 55 atoms whose images lie 9.9 Å apart. There, at one mean-value k-point, away from Γ, VASP relaxed 16 defect structures with PBEsol, and then, with r²SCAN, the best at each charge that the defect held. A relaxation stops, often at its first step in the second functional, once it is predicted to gain under 4 meV more in the first or 8 meV in the second, and that gain is counted. One that runs out of steps may have up to 50 meV left. The size correction (after Kumagai and Oba) uses a static permittivity of 10.1 to 15.3 by axis.", "An electron that might trap itself beside it wasn't sought.", "The remaining notes are on the crystal's structure and ground state.", "The gap in r²SCAN is typically 20 to 30% too narrow, by our tests."], "caution": "Some of these results are doubtful; see the notes after them.", "values": {"stable_charges": null, "transition_levels": null}, "structure": {"cell": {"a": 7.189, "b": 10.04, "c": 5.651, "beta": 100.51}, "sites": [["La", "4g", 0, 0.3072, 0], ["Zr", "4i", 0.2531, 0, 0.4023], ["O", "2c", 0, 0, 0.5], ["O", "4i", 0.4412, 0, 0.7195], ["O", "8j", 0.2327, 0.1642, 0.2057]], "relaxed_in": "r²SCAN", "starting_structure": "a calculated one from the Alexandria database"}, "ground_state": {"method": "r²SCAN", "program": "our DFT code", "energy_above_hull_meV_per_atom": 156, "magnetic_order": "none"}, "notes_on_the_results": {"notes": ["VASP then ran HSE06 on two of the defect's structures and on the perfect cell, with the atoms held. Those are the states that were stable in r²SCAN or might become so, and the hybrid hasn't tested any other charge. The valence-band top is the perfect cell's highest level, moved by r²SCAN's step from its k-point to the true top, and the gap of 5.6 eV is HSE06's by our DFT code.", "Its levels in HSE06 aren't settled, since the study in r²SCAN, with self-interaction taken out, traps a hole on it, and the hybrid binds it less than that study does, and by under 0.6 eV if at all, on a structure from that study.", "Counting from the valence-band top, the study from r²SCAN's energies, in the same gap, has (+1/0) at 0.82 eV. That study's energy at a charge of +1 isn't plain r²SCAN's, whose self-interaction tends to spread a carrier. The trapped hole's energy is taken from its orbital, as calculated in the same structure without that carrier. Not all of that study's levels are settled.", "These further numbers aren't settled. By HSE06's own states, at +1 and 0, (+1/0) lies 0.48 eV above the valence-band top.", "The remaining notes are on the crystal's structure and ground state.", "The crystal lies 156 meV per atom above another structure of this formula, a measured one (COD 2002248) in space group Fd-3m."]}, "run_times": {"this_property": ["Our DFT code, r²SCAN single point (11 atoms, 48 k-points): 8 s on 4 vCPUs (AMD EPYC).", "Our DFT code, HSE06 single point with band energies (11 atoms, 30 k-points, bands at 3 k-points): 62 s on 16 vCPUs (AMD EPYC).", "Our DFT code, r²SCAN single point with band energies (11 atoms, 80 k-points, bands at 4 k-points): 9 s on 4 vCPUs (AMD EPYC).", "Our DFT code, r²SCAN DFPT Γ-point phonons, permittivity and Born charges with their ground state (11 atoms, 48 k-points, further k-points of its own for the field's response): 24 s on 16 vCPUs (AMD EPYC).", "pydefect, finite-size charge corrections, 21 runs: 1 to 5 s each on 4 vCPUs, summing to 56 s.", "Its runs, timed or not, include those on the perfect crystal, and the semilocal search for the defect's structures."]}}